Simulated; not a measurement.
{"formula": "CoSb2O3Cl2", "space_group": "P-1", "property": "Mössbauer parameters", "of": {"nucleus": "121Sb"}, "method": {"name": "r²SCAN+rVV10", "program": "dft", "known_error": "In our tests its isomer shifts missed 16 measured ones by 0.5 mm/s on average, and its quadrupole couplings missed 83 measured ones of various elements, three of them Sb's, by 10% in the median."}, "notes": ["The hyperfine field rests on the calculated magnetic order, leaves out its orbital and dipolar parts, and isn't given as a value. At Sb in Pd₂MnSb it was 15% too large (Phys. Rev. C 13, OSTI 7362589).", "The isomer shift is against InSb, from the density at the nucleus by a straight line that is fitted to the measured shifts of 16 sites. In our tests that line put InSb itself at +0.47 mm/s, and not at zero. How well it ranks similar crystals hasn't been tested.", "Spin–orbit coupling is left out, which can move the gradients at and beside Sb. In our tests it moved some heavy elements' by next to nothing, and Bi's in Bi₂Se₃ by over half.", "The gradients are those of the magnetic state, whose order, uneven filling of the orbitals or slight distortion can give a site a gradient or an asymmetry that the structure's symmetry forbids.", "The remaining notes are on the crystal's structure and ground state.", "In our tests on oxides, the gap in r²SCAN with a U missed measured ones by 0.5 eV on average, and was about as often too wide as too narrow.", "r²SCAN+U+rVV10 can choose the wrong magnetic order, or give one to a crystal that really has none."], "caution": "The crystal's structure or ground state is in some doubt; see the notes after the results.", "values": {"sites": {"Sb1": {"isomer_shift_mm_per_s": -4.39, "quadrupole_coupling_mm_per_s": 17.57, "Vzz_1e21_V_per_m2": -40.1, "asymmetry": 0.25, "Vzz_axis": "at 56° to its shortest bond (to O)", "contact_hyperfine_field_T": null}, "Sb2": {"isomer_shift_mm_per_s": -4.96, "quadrupole_coupling_mm_per_s": 15.81, "Vzz_1e21_V_per_m2": -36.1, "asymmetry": 0.15, "Vzz_axis": "at 51° to its shortest bond (to O)", "contact_hyperfine_field_T": null}}, "mean_isomer_shift_mm_per_s": -4.68}, "structure": {"cell": {"a": 5.261, "b": 7.364, "c": 7.969, "alpha": 90.9, "beta": 81.94, "gamma": 79.44}, "sites": [["Co", "2i", 0.0201, 0.4836, 0.2885], ["Sb", "2i", 0.3931, 0.7138, 0.9829], ["Sb", "2i", 0.4278, 0.7237, 0.5367], ["O", "2i", 0.2649, 0.4912, 0.4718], ["O", "2i", 0.2733, 0.6517, 0.7662], ["O", "2i", 0.2823, 0.4831, 0.081], ["Cl", "2i", 0.1556, 0.2035, 0.7629], ["Cl", "2i", 0.2564, 0.1371, 0.285]], "relaxed_in": "r²SCAN+U+rVV10 (U = 2.3 eV on Co)", "starting_structure": "a calculated one from the Open Quantum Materials Database"}, "ground_state": {"method": "r²SCAN+U+rVV10", "program": "dft", "energy_above_hull_meV_per_atom": 0, "magnetic_order": "antiferromagnetic"}, "notes_on_the_results": {"notes": ["The parameters are for atoms at rest. Velocities are for the γ ray of 37.13 keV. They are calculated without the U, on the structure and in the magnetic order that r²SCAN+U+rVV10 gave. The coupling is eQVzz, for the ground level's tabulated quadrupole moment Q of −543 mb (Stone, IAEA, INDC(NDS)-0833, 2021). A site's number counts its element's sites in the structure's order.", "At Sb1 the calculation gives a contact hyperfine field of size 1.0 T.", "At Sb2 the calculation gives a contact hyperfine field of size 1.6 T.", "By Löwdin's projections, Sb1's valence shell holds 1.74 s and 1.88 p electrons, of which the p orbital along the axis of Vzz holds 0.84 electrons, and the two across it 0.52 each on average; Sb2's valence shell holds 1.76 s and 1.91 p electrons, of which the p orbital along the axis of Vzz holds 0.82 electrons, and the two across it 0.54 each on average. These counts move charge from anions to cations, so they compare only between sites with like neighbours, and to about 0.03 electron. In our tests such counts followed large changes of a gradient, but not always those of about 10%. In a few test crystals an s electron was worth about −19 mm/s of shift, and a p electron +1.", "The remaining notes are on the crystal's structure and ground state.", "The electrons with a U may settle in several states, and this is the lowest that a search found in this cell."]}, "run_times": {"this_property": ["r²SCAN+rVV10 single point, 3 runs (32 atoms, spin-polarised): from 41 s (20 k-points) to 4.5 min (72 k-points) on 16 vCPUs, summing to 7.0 min.", "r²SCAN+rVV10 single point with electric field gradients (32 atoms, 72 k-points, spin-polarised): 3.0 min on 16 vCPUs (Intel Xeon).", "Together these used 2.7 vCPU-hours."]}}